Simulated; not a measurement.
{"formula": "Zr3AsP2", "space_group": "P6_3/mmc", "property": "orbital make-up of the electronic states", "method": {"name": "r²SCAN, with Löwdin's projections of the states", "program": "our DFT code", "known_error": "In our tests on 61 crystals, our DFT code and VASP agreed within 0.05 eV on a centre and 1 point on a share nine times in ten, but another choice of orbitals often changes a share by 10 to 60% of itself, and typically moves a centre by 0.1 eV, or by 0.3 for an early metal's d and 0.7 for a metal's p."}, "notes": ["Our DFT code projects the states on free atoms' orbitals, made orthogonal by Löwdin's method, and our own script averages over energy, so counts and shares are approximate.", "A shell's centre is the mean energy of the middle 80% of its filled states, over all its element's atoms, and its marks are the means around their 10% and 90% points. Its count includes its share of the bonds, so a formally empty shell has one too.", "Energies are from the Fermi level, and states are counted down to −17 eV. A shell may have gaps between its marks, so its centre is a mean and needn't be a level. Weight in a distant band can pull a mark far out, and the centre too.", "Densities of states are of both spins, and are converged to about 5%, except beside narrow peaks and in dips. Those at the Fermi level are averaged over about 0.1 eV, so beside a steep edge they take in its tail.", "The rest of the states lies in shells that aren't named, such as most elements' outer s, or in no orbital, as between the atoms. Most metals' empty p shells aren't projected on, so their neighbours' counts and shares take in part of that weight."], "values": {"filled_shells": {"Zr 4d": {"electrons_per_atom": 3.1, "centre_eV": -3.39, "lower_mark_eV": null, "upper_mark_eV": -0.6}, "As 4s": {"electrons_per_atom": 1.5, "centre_eV": -11.52, "lower_mark_eV": -12.2, "upper_mark_eV": -10.2}, "As 4p": {"electrons_per_atom": 3.8, "centre_eV": -3.53, "lower_mark_eV": -5.3, "upper_mark_eV": -2.0}, "P 3p": {"electrons_per_atom": 3.8, "centre_eV": -4.27, "lower_mark_eV": -5.7, "upper_mark_eV": -2.8}}, "states_at_the_fermi_level_per_eV_per_atom": 0.48, "mean_states_per_eV_per_atom_in_ranges_from_the_fermi_level": {"−1.5 to 0 eV": 0.29, "−0.3 to 0 eV": 0.44, "0 to 0.3 eV": 0.63, "0 to 1.5 eV": 0.62}, "shares_at_the_fermi_level_percent": {"Zr 4d": 80, "P 3p": 10, "As 4p": 4, "the rest": 6}, "states_at_the_fermi_level_per_eV_per_atom_of_its_element": {"Zr 4d": 0.76, "As 4s": 0.008, "As 4p": 0.13, "P 3p": 0.14}}, "structure": {"cell": {"a": 3.77, "c": 18.692}, "sites": [["Zr", "2a", 0, 0, 0], ["Zr", "4f", "1/3", "2/3", 0.1574], ["As", "2b", 0, 0, 0.25], ["P", "4f", "1/3", "2/3", 0.5807]], "relaxed_in": "r²SCAN", "starting_structure": "a calculated one from the Alexandria database"}, "ground_state": {"method": "r²SCAN", "program": "our DFT code", "energy_above_hull_meV_per_atom": 38, "magnetic_order": "none"}, "notes_on_the_results": {"notes": ["Part of Zr 4d lies far down, among the s bands, which pull its lower mark down to −8.4 eV, so that isn't given as a value.", "Within 1.5 eV of the Fermi level the density of states, per eV and atom and averaged over about 0.1 eV, is highest (0.94) at the upper end of that range. Within 1.5 eV of the Fermi level it is lowest (0.18) at −0.65 eV."]}, "run_times": {"this_property": ["Our DFT code, r²SCAN single point with density of states (12 atoms, 363 k-points, 1,600-point k-mesh for the density of states): 17 s on 16 vCPUs (AMD EPYC)."]}}